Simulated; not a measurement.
{"formula": "LiCoP3O9", "space_group": "P2_12_12_1", "property": "electric field gradients and quadrupole couplings", "method": {"name": "r²SCAN+U (U = 2.3 eV on Co)", "program": "dft", "known_error": "In our tests on 74 crystals, none a known magnet or with a U, 83 quadrupole couplings lay typically 10% from the measured ones, but small ones can be far off, and in four salts with nearly degenerate d orbitals Fe's Mössbauer splittings were mostly 1.6 to 3 times too large."}, "notes": ["The gradients are for atoms at rest. Vzz is the tensor's principal value of largest size. A coupling is the size of eQVzz/h, for the isotope's tabulated quadrupole moment Q (Stone, IAEA, INDC(NDS)-0833, 2021). A site's number counts its element's sites in the structure's order.", "The gradients are those of the magnetic state, whose order, uneven filling of the orbitals or slight distortion can give a site a gradient or an asymmetry that the structure's symmetry forbids. Where it makes a site's atoms differ, the largest is given. An NQR line leaves out the hyperfine field of that order, which would split it.", "The remaining notes are on the crystal's structure and ground state.", "In our tests on oxides, the gap in r²SCAN with a U missed measured ones by 0.5 eV on average, and was about as often too wide as too narrow.", "r²SCAN+U can choose the wrong magnetic order, or give one to a crystal that really has none."], "caution": "The crystal's structure or ground state is in some doubt; see the notes after the results.", "structure": {"cell": {"a": 8.365, "b": 8.539, "c": 8.646}, "sites": [["Li", "4a", 0.1516, 0.135, 0.3828], ["Co", "4a", 0.1288, 0.857, 0.1567], ["P", "4a", 0.0288, 0.3199, 0.6829], ["P", "4a", 0.1859, 0.4786, 0.1885], ["P", "4a", 0.2019, 0.8088, 0.5586], ["O", "4a", 0.0399, 0.7724, 0.6521], ["O", "4a", 0.0889, 0.6136, 0.1331], ["O", "4a", 0.1055, 0.8737, 0.9173], ["O", "4a", 0.1205, 0.3824, 0.3188], ["O", "4a", 0.1313, 0.191, 0.6214], ["O", "4a", 0.1392, 0.4638, 0.7349], ["O", "4a", 0.1586, 0.8633, 0.4012], ["O", "4a", 0.1895, 0.0932, 0.1558], ["O", "4a", 0.2254, 0.3646, 0.0459]], "relaxed_in": "r²SCAN+U (U = 2.3 eV on Co)", "starting_structure": "a calculated one from the Materials Project"}, "values": {"sites": {"Li": {"Vzz_1e21_V_per_m2": 0.104, "asymmetry": 0.62, "isotope": "7Li", "quadrupole_coupling_size_MHz": 0.101, "highest_NQR_line_MHz": 0.053}, "Co": {"Vzz_1e21_V_per_m2": 9.54, "asymmetry": 0.11, "Vzz_axis": "at 57° to its shortest bond (to O)", "isotope": "59Co", "quadrupole_coupling_size_MHz": 96.8, "highest_NQR_line_MHz": 20.7}, "P1": {"Vzz_1e21_V_per_m2": -6.62, "asymmetry": 0.56}, "P2": {"Vzz_1e21_V_per_m2": -6.69, "asymmetry": 0.76}, "P3": {"Vzz_1e21_V_per_m2": -6.89, "asymmetry": 0.63}, "O1": {"Vzz_1e21_V_per_m2": 14.0, "asymmetry": 0.32, "isotope": "17O", "quadrupole_coupling_size_MHz": 8.67, "highest_NQR_line_MHz": 2.55}, "O2": {"Vzz_1e21_V_per_m2": 9.13, "asymmetry": 0.33, "isotope": "17O", "quadrupole_coupling_size_MHz": 5.65, "highest_NQR_line_MHz": 1.66}, "O3": {"Vzz_1e21_V_per_m2": 9.05, "asymmetry": 0.18, "isotope": "17O", "quadrupole_coupling_size_MHz": 5.6, "highest_NQR_line_MHz": 1.67}, "O4": {"Vzz_1e21_V_per_m2": 8.64, "asymmetry": 0.41, "isotope": "17O", "quadrupole_coupling_size_MHz": 5.35, "highest_NQR_line_MHz": 1.56}, "O5": {"Vzz_1e21_V_per_m2": 9.1, "asymmetry": 0.15, "isotope": "17O", "quadrupole_coupling_size_MHz": 5.63, "highest_NQR_line_MHz": 1.68}, "O6": {"Vzz_1e21_V_per_m2": 14.0, "asymmetry": 0.35, "isotope": "17O", "quadrupole_coupling_size_MHz": 8.67, "highest_NQR_line_MHz": 2.54}, "O7": {"Vzz_1e21_V_per_m2": 9.73, "asymmetry": 0.25, "isotope": "17O", "quadrupole_coupling_size_MHz": 6.02, "highest_NQR_line_MHz": 1.78}, "O8": {"Vzz_1e21_V_per_m2": 9.44, "asymmetry": 0.15, "isotope": "17O", "quadrupole_coupling_size_MHz": 5.85, "highest_NQR_line_MHz": 1.75}, "O9": {"Vzz_1e21_V_per_m2": 13.4, "asymmetry": 0.51, "isotope": "17O", "quadrupole_coupling_size_MHz": 8.29, "highest_NQR_line_MHz": 2.38}}}, "ground_state": {"method": "r²SCAN+U", "program": "dft", "energy_above_hull_meV_per_atom": 0, "magnetic_order": "ferromagnetic", "kind_of_order_is_decided_in_this_method": false}, "notes_on_the_results": {"notes": ["Among the atoms of Co, Vzz lies along 4 different directions.", "By Löwdin's projections, Co's d orbitals hold 7.19 electrons, and dxy + dx²−y² − (dxz + dyz)/2 − dz² is +0.36, with z along the axis of Vzz. These counts move charge from anions to cations, so they compare only between sites with like neighbours, and to about 0.03 electron. A positive imbalance makes Vzz more positive, but uneven p orbitals, which aren't counted, often outweigh it.", "The remaining notes are on the crystal's structure and ground state.", "The magnetic order is undecided, since the lowest states are too close to rank with confidence.", "The gap depends on the order: in r²SCAN+U and on the same k-points, another state, with opposed spins and no net moment, has a gap that is 0.12 eV wider.", "The electrons with a U may settle in several states, and this is the lowest that a search found in this cell."]}, "run_times": {"this_property": ["r²SCAN+U single point with electric field gradients (56 atoms, 72 k-points, spin-polarised): 2.4 min on 16 vCPUs (AMD EPYC).", "r²SCAN+U single point (56 atoms, 72 k-points, spin-polarised): 2.8 min on 16 vCPUs (AMD EPYC).", "Together these used 82 vCPU-minutes."]}}